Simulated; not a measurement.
{"material": "amorphous Hf₀.₉B₀.₁O₁.₉₅ on GaN", "family": "amorphous insulators on GaN and silicon carbide", "design": {"channel": "GaN", "host": "Hf", "guest": "B", "share": 0.1, "nitrogen": 0}, "what": "one periodic stack of amorphous Hf₀.₉B₀.₁O₁.₉₅ and GaN(0001), with two interfaces", "formula": "Ga120Hf33B4H18N120O81", "method": "Quenched from the melt with the learned potential PET-MAD, and partly relaxed in r²SCAN with the channel's inner planes held. The barriers use this stack's line-up, HSE06 edges for the channel, and dielectric-dependent PBE0 edges for the vibrating glass. The channel is two mirrored halves, whose backs are capped with hydrogen and face each other across a gap.", "check_against_measurements": {"summary": "Barriers for holes were compared with 18 photoemission values from three groups, mostly of simple oxides on GaN. A change of insulator within one group's values was 0.63 eV off, against 1.03 eV for predicting no change, but among the metal oxides alone it was hardly better than predicting no change. Barriers for electrons failed the same check (1.6 eV off, no better than no change), and oxynitrides, the interface's own dipole and the other properties are unchecked.", "properties": {"barrier for holes": {"bar": "missed, with an error in a change of 0.63 eV, where 0.5 was allowed and predicting no change gives 1.03", "least_change_taken_as_resolved": "0.65 eV"}}, "failed": {"barrier for electrons": "an error in a change of 1.63 eV, against a bar of 0.50 and 1.60 for predicting no change"}}, "known_limit": "Against 12 measured cases on GaN and SiC, ten of this method's conduction edges were within about 0.8 eV, as often high as low. MgO's was about 3 eV too low, and that of an oxide of Al and Ti 1.5 eV too high. So a change in the barrier for electrons between insulators was no better than predicting none.", "caveats": ["By our own rule, a cell is partly crystallised if its cations' strongest Bragg peak is over half a perfect crystal's. Glassy ones have 0.15 to 0.4 of it, and some lie between.", "The hybrid's gaps of these glasses can miss those of real films by about 2 eV either way. Silica's is 9.9 eV against a measured 8.9 (Afanas'ev and Stesmans, 2000), and MgO's barriers on GaN are 2.3 eV for holes and 0.1 for electrons, against a measured 1.2 and 2.8 (Supardan and colleagues, 2019)."], "against_photoemission": "This very pair wasn't compared. In the check's HfO₂ on GaN, the barrier for holes is 0.31 eV above the median of 2 series of measurements (whose values span 1.3 eV). This design may miss by another amount.", "quench_ps": 13.8, "partly_crystallised": false, "strongest_bragg_peak_of_the_cations": 0.2, "barriers_ev": {"electrons": 2.589, "holes": 0.529}, "r2scan_gap_at_one_k_point_ev": 2.126, "largest_force_left_ev_angstrom": 0.092, "structure_from_learned_potential": {"lattice_angstrom": [[9.567, 5.524, 0.0], [-9.567, 5.524, 0.0], [0.0, 0.0, 44.895]], "sites_fractional": [["Ga", 0.9989, 0.4995, 0.6236], ["Ga", 0.1714, 0.83, 0.6218], ["Ga", 0.9995, 0.9955, 0.6194], ["Ga", 0.1592, 0.3332, 0.6236], ["Ga", 0.3384, 0.6674, 0.6245], ["Ga", 0.3368, 0.1594, 0.6244], ["Ga", 0.502, 0.4925, 0.6208], ["Ga", 0.6661, 0.8245, 0.629], ["Ga", 0.505, 0.9963, 0.6259], ["Ga", 0.6661, 0.3272, 0.6246], ["Ga", 0.8287, 0.6572, 0.6251], ["Ga", 0.8356, 0.1711, 0.6274], ["N", 0.1701, 0.6623, 0.6097], ["N", 0.3386, 0.9953, 0.6094], ["N", 0.1674, 0.1654, 0.6123], ["N", 0.3324, 0.4955, 0.6103], ["N", 0.5069, 0.8322, 0.6111], ["N", 0.4996, 0.3245, 0.6087], ["N", 0.6681, 0.6651, 0.6105], ["N", 0.8323, 0.9983, 0.6137], ["N", 0.6683, 0.1613, 0.6108], ["N", 0.8301, 0.4947, 0.6097], ["N", 0.9987, 0.8281, 0.6107], ["N", 0.9952, 0.331, 0.6094], ["Ga", 0.1675, 0.6654, 0.5665], ["Ga", 0.3352, 0.9998, 0.5666], ["Ga", 0.1684, 0.168, 0.5668], ["Ga", 0.3331, 0.5001, 0.5668], ["Ga", 0.5012, 0.8337, 0.5676], ["Ga", 0.5006, 0.3319, 0.5662], ["Ga", 0.6674, 0.6677, 0.5671], ["Ga", 0.8308, 0.9999, 0.5677], ["Ga", 0.6667, 0.1658, 0.5675], ["Ga", 0.8324, 0.4989, 0.5668], ["Ga", 0.9994, 0.8312, 0.5663], ["Ga", 0.9984, 0.3327, 0.5666], ["N", 0.0, 0.5, 0.5529], ["N", 0.1667, 0.8333, 0.5529], ["N", 0.0, 0.0, 0.5529], ["N", 0.1667, 0.3333, 0.5529], ["N", 0.3333, 0.6667, 0.5529], ["N", 0.3333, 0.1667, 0.5529], ["N", 0.5, 0.5, 0.5529], ["N", 0.6667, 0.8333, 0.5529], ["N", 0.5, 0.0, 0.5529], ["N", 0.6667, 0.3333, 0.5529], ["N", 0.8333, 0.6667, 0.5529], ["N", 0.8333, 0.1667, 0.5529], ["Ga", 0.0, 0.5, 0.5093], ["Ga", 0.1667, 0.8333, 0.5093], ["Ga", 0.0, 0.0, 0.5093], ["Ga", 0.1667, 0.3333, 0.5093], ["Ga", 0.3333, 0.6667, 0.5093], ["Ga", 0.3333, 0.1667, 0.5093], ["Ga", 0.5, 0.5, 0.5093], ["Ga", 0.6667, 0.8333, 0.5093], ["Ga", 0.5, 0.0, 0.5093], ["Ga", 0.6667, 0.3333, 0.5093], ["Ga", 0.8333, 0.6667, 0.5093], ["Ga", 0.8333, 0.1667, 0.5093], ["N", 0.1667, 0.6667, 0.495], ["N", 0.3333, 1.0, 0.495], ["N", 0.1667, 0.1667, 0.495], ["N", 0.3333, 0.5, 0.495], ["N", 0.5, 0.8333, 0.495], ["N", 0.5, 0.3333, 0.495], ["N", 0.6667, 0.6667, 0.495], ["N", 0.8333, 1.0, 0.495], ["N", 0.6667, 0.1667, 0.495], ["N", 0.8333, 0.5, 0.495], ["N", 0.0, 0.8333, 0.495], ["N", 1.0, 0.3333, 0.495], ["Ga", 0.1667, 0.6667, 0.4514], ["Ga", 0.3333, 1.0, 0.4514], ["Ga", 0.1667, 0.1667, 0.4514], ["Ga", 0.3333, 0.5, 0.4514], ["Ga", 0.5, 0.8333, 0.4514], ["Ga", 0.5, 0.3333, 0.4514], ["Ga", 0.6667, 0.6667, 0.4514], ["Ga", 0.8333, 1.0, 0.4514], ["Ga", 0.6667, 0.1667, 0.4514], ["Ga", 0.8333, 0.5, 0.4514], ["Ga", 0.0, 0.8333, 0.4514], ["Ga", 1.0, 0.3333, 0.4514], ["N", 0.0, 0.5, 0.4372], ["N", 0.1667, 0.8333, 0.4372], ["N", 0.0, 0.0, 0.4372], ["N", 0.1667, 0.3333, 0.4372], ["N", 0.3333, 0.6667, 0.4372], ["N", 0.3333, 0.1667, 0.4372], ["N", 0.5, 0.5, 0.4372], ["N", 0.6667, 0.8333, 0.4372], ["N", 0.5, 0.0, 0.4372], ["N", 0.6667, 0.3333, 0.4372], ["N", 0.8333, 0.6667, 0.4372], ["N", 0.8333, 0.1667, 0.4372], ["Ga", 0.0, 0.5, 0.3936], ["Ga", 0.1667, 0.8333, 0.3936], ["Ga", 0.0, 0.0, 0.3936], ["Ga", 0.1667, 0.3333, 0.3936], ["Ga", 0.3333, 0.6667, 0.3936], ["Ga", 0.3333, 0.1667, 0.3936], ["Ga", 0.5, 0.5, 0.3936], ["Ga", 0.6667, 0.8333, 0.3936], ["Ga", 0.5, 0.0, 0.3936], ["Ga", 0.6667, 0.3333, 0.3936], ["Ga", 0.8333, 0.6667, 0.3936], ["Ga", 0.8333, 0.1667, 0.3936], ["N", 0.1667, 0.6667, 0.3793], ["N", 0.3333, 1.0, 0.3793], ["N", 0.1667, 0.1667, 0.3793], ["N", 0.3333, 0.5, 0.3793], ["N", 0.5, 0.8333, 0.3793], ["N", 0.5, 0.3333, 0.3793], ["N", 0.6667, 0.6667, 0.3793], ["N", 0.8333, 1.0, 0.3793], ["N", 0.6667, 0.1667, 0.3793], ["N", 0.8333, 0.5, 0.3793], ["N", 0.0, 0.8333, 0.3793], ["N", 1.0, 0.3333, 0.3793], ["H", 0.3333, 1.0, 0.3566], ["H", 0.1667, 0.1667, 0.3566], ["H", 0.3333, 0.5, 0.3566], ["H", 0.5, 0.8333, 0.3566], ["H", 0.6667, 0.6667, 0.3566], ["H", 0.6667, 0.1667, 0.3566], ["H", 0.8333, 0.5, 0.3566], ["H", 0.0, 0.8333, 0.3566], ["H", 1.0, 0.3333, 0.3566], ["Ga", 0.0003, 0.5027, 0.9992], ["Ga", 0.1796, 0.8414, 0.9978], ["Ga", 0.0106, 0.0084, 1.0], ["Ga", 0.1689, 0.3416, 0.998], ["Ga", 0.3396, 0.6777, 0.0017], ["Ga", 0.3405, 0.1748, 0.0005], ["Ga", 0.4973, 0.5044, 0.0004], ["Ga", 0.6751, 0.8394, 0.9999], ["Ga", 0.5097, 0.009, 0.0035], ["Ga", 0.6665, 0.3423, 0.9998], ["Ga", 0.8414, 0.6743, 0.0022], ["Ga", 0.8354, 0.172, 0.9992], ["N", 0.1678, 0.671, 0.0132], ["N", 0.3407, 0.0073, 0.0147], ["N", 0.1733, 0.1772, 0.0133], ["N", 0.3322, 0.5067, 0.0147], ["N", 0.5091, 0.8403, 0.0153], ["N", 0.5019, 0.3407, 0.0151], ["N", 0.669, 0.6689, 0.0139], ["N", 0.8418, 0.0085, 0.0138], ["N", 0.6742, 0.1794, 0.0145], ["N", 0.8357, 0.5046, 0.0146], ["N", 0.0118, 0.8417, 0.0142], ["N", 0.0013, 0.3366, 0.0135], ["Ga", 0.1661, 0.6673, 0.0574], ["Ga", 0.3335, 0.0006, 0.0581], ["Ga", 0.1676, 0.1687, 0.0574], ["Ga", 0.3326, 0.5001, 0.0579], ["Ga", 0.5015, 0.8337, 0.0585], ["Ga", 0.5004, 0.3342, 0.0581], ["Ga", 0.6665, 0.6666, 0.0578], ["Ga", 0.8347, 0.0014, 0.0575], ["Ga", 0.6687, 0.1693, 0.0581], ["Ga", 0.8336, 0.5001, 0.0579], ["Ga", 0.0024, 0.8349, 0.0577], ["Ga", 0.0004, 0.3336, 0.0573], ["N", 0.0, 0.5, 0.0721], ["N", 0.1667, 0.8333, 0.0721], ["N", 0.0, 0.0, 0.0721], ["N", 0.1667, 0.3333, 0.0721], ["N", 0.3333, 0.6667, 0.0721], ["N", 0.3333, 0.1667, 0.0721], ["N", 0.5, 0.5, 0.0721], ["N", 0.6667, 0.8333, 0.0721], ["N", 0.5, 0.0, 0.0721], ["N", 0.6667, 0.3333, 0.0721], ["N", 0.8333, 0.6667, 0.0721], ["N", 0.8333, 0.1667, 0.0721], ["Ga", 0.0, 0.5, 0.1157], ["Ga", 0.1667, 0.8333, 0.1157], ["Ga", 0.0, 0.0, 0.1157], ["Ga", 0.1667, 0.3333, 0.1157], ["Ga", 0.3333, 0.6667, 0.1157], ["Ga", 0.3333, 0.1667, 0.1157], ["Ga", 0.5, 0.5, 0.1157], ["Ga", 0.6667, 0.8333, 0.1157], ["Ga", 0.5, 0.0, 0.1157], ["Ga", 0.6667, 0.3333, 0.1157], ["Ga", 0.8333, 0.6667, 0.1157], ["Ga", 0.8333, 0.1667, 0.1157], ["N", 0.1667, 0.6667, 0.13], ["N", 0.3333, 1.0, 0.13], ["N", 0.1667, 0.1667, 0.13], ["N", 0.3333, 0.5, 0.13], ["N", 0.5, 0.8333, 0.13], ["N", 0.5, 0.3333, 0.13], ["N", 0.6667, 0.6667, 0.13], ["N", 0.8333, 1.0, 0.13], ["N", 0.6667, 0.1667, 0.13], ["N", 0.8333, 0.5, 0.13], ["N", 0.0, 0.8333, 0.13], ["N", 1.0, 0.3333, 0.13], ["Ga", 0.1667, 0.6667, 0.1735], ["Ga", 0.3333, 1.0, 0.1735], ["Ga", 0.1667, 0.1667, 0.1735], ["Ga", 0.3333, 0.5, 0.1735], ["Ga", 0.5, 0.8333, 0.1735], ["Ga", 0.5, 0.3333, 0.1735], ["Ga", 0.6667, 0.6667, 0.1735], ["Ga", 0.8333, 1.0, 0.1735], ["Ga", 0.6667, 0.1667, 0.1735], ["Ga", 0.8333, 0.5, 0.1735], ["Ga", 0.0, 0.8333, 0.1735], ["Ga", 1.0, 0.3333, 0.1735], ["N", 0.0, 0.5, 0.1878], ["N", 0.1667, 0.8333, 0.1878], ["N", 0.0, 0.0, 0.1878], ["N", 0.1667, 0.3333, 0.1878], ["N", 0.3333, 0.6667, 0.1878], ["N", 0.3333, 0.1667, 0.1878], ["N", 0.5, 0.5, 0.1878], ["N", 0.6667, 0.8333, 0.1878], ["N", 0.5, 0.0, 0.1878], ["N", 0.6667, 0.3333, 0.1878], ["N", 0.8333, 0.6667, 0.1878], ["N", 0.8333, 0.1667, 0.1878], ["Ga", 0.0, 0.5, 0.2314], ["Ga", 0.1667, 0.8333, 0.2314], ["Ga", 0.0, 0.0, 0.2314], ["Ga", 0.1667, 0.3333, 0.2314], ["Ga", 0.3333, 0.6667, 0.2314], ["Ga", 0.3333, 0.1667, 0.2314], ["Ga", 0.5, 0.5, 0.2314], ["Ga", 0.6667, 0.8333, 0.2314], ["Ga", 0.5, 0.0, 0.2314], ["Ga", 0.6667, 0.3333, 0.2314], ["Ga", 0.8333, 0.6667, 0.2314], ["Ga", 0.8333, 0.1667, 0.2314], ["N", 0.1667, 0.6667, 0.2457], ["N", 0.3333, 1.0, 0.2457], ["N", 0.1667, 0.1667, 0.2457], ["N", 0.3333, 0.5, 0.2457], ["N", 0.5, 0.8333, 0.2457], ["N", 0.5, 0.3333, 0.2457], ["N", 0.6667, 0.6667, 0.2457], ["N", 0.8333, 1.0, 0.2457], ["N", 0.6667, 0.1667, 0.2457], ["N", 0.8333, 0.5, 0.2457], ["N", 0.0, 0.8333, 0.2457], ["N", 1.0, 0.3333, 0.2457], ["H", 0.3333, 1.0, 0.2684], ["H", 0.1667, 0.1667, 0.2684], ["H", 0.3333, 0.5, 0.2684], ["H", 0.5, 0.8333, 0.2684], ["H", 0.6667, 0.6667, 0.2684], ["H", 0.6667, 0.1667, 0.2684], ["H", 0.8333, 0.5, 0.2684], ["H", 0.0, 0.8333, 0.2684], ["H", 1.0, 0.3333, 0.2684], ["O", 0.3798, 0.6703, 0.6646], ["Hf", 0.7316, 0.6878, 0.7019], ["O", 0.3618, 0.7076, 0.9606], ["O", 0.9012, 0.6203, 0.8975], ["O", 0.1235, 0.54, 0.8153], ["O", 0.396, 0.4535, 0.9022], ["O", 0.9261, 0.4428, 0.8545], ["O", 0.5177, 0.9842, 0.6684], ["O", 0.3137, 0.5623, 0.7761], ["O", 0.9763, 0.2459, 0.7279], ["O", 0.7467, 0.6226, 0.8592], ["O", 0.875, 0.6903, 0.9609], ["O", 0.4623, 0.7527, 0.7446], ["Hf", 0.4384, 0.8765, 0.9294], ["O", 0.4656, 0.7244, 0.9088], ["Hf", 0.4829, 0.3561, 0.9317], ["O", 0.6612, 0.539, 0.7711], ["O", 0.339, 0.8096, 0.7097], ["Hf", 0.2416, 0.663, 0.7467], ["O", 0.8816, 0.6563, 0.7263], ["O", 0.7773, 0.8224, 0.8979], ["Hf", 0.9948, 0.3524, 0.9257], ["O", 0.1582, 0.5268, 0.9133], ["O", 0.4357, 0.0249, 0.8327], ["Hf", 0.3322, 0.9712, 0.6917], ["Hf", 0.9413, 0.7993, 0.8702], ["Hf", 0.6827, 0.1692, 0.6958], ["O", 0.1467, 0.2279, 0.8333], ["O", 0.081, 0.0624, 0.7245], ["O", 0.4438, 0.4666, 0.8068], ["O", 0.5713, 0.0009, 0.7953], ["Hf", 0.8625, 0.8409, 0.938], ["Hf", 0.1707, 0.2603, 0.7344], ["O", 0.4533, 0.2085, 0.7891], ["B", 0.0379, 0.5356, 0.7923], ["O", 0.8443, 0.2089, 0.6681], ["O", 0.3, 0.1827, 0.9037], ["Hf", 0.0648, 0.8079, 0.8006], ["O", 0.549, 0.6595, 0.8465], ["Hf", 0.4958, 0.3126, 0.6909], ["O", 0.8137, 0.1638, 0.9561], ["Hf", 0.5937, 0.6562, 0.8894], ["O", 0.637, 0.4686, 0.7164], ["Hf", 0.4489, 0.138, 0.8718], ["O", 0.0822, 0.7978, 0.843], ["O", 0.15, 0.8959, 0.715], ["Hf", 0.0469, 0.3715, 0.8457], ["Hf", 0.7581, 0.4339, 0.8678], ["O", 0.1108, 0.2361, 0.7778], ["Hf", 0.4873, 0.5639, 0.7581], ["O", 0.9208, 0.225, 0.8168], ["Hf", 0.2493, 0.2939, 0.8733], ["O", 0.9372, 0.96, 0.8503], ["O", 0.5894, 0.7246, 0.7905], ["Hf", 0.6742, 0.6111, 0.8157], ["O", 0.9957, 0.5248, 0.6637], ["O", 0.8136, 0.3526, 0.716], ["O", 0.3514, 0.1816, 0.9591], ["O", 0.9639, 0.4793, 0.9588], ["B", 0.466, 0.9355, 0.8173], ["O", 0.1407, 0.3703, 0.6634], ["O", 0.6544, 0.5572, 0.9207], ["O", 0.4926, 0.4592, 0.661], ["Hf", 0.649, 0.8983, 0.7649], ["Hf", 0.3201, 0.5419, 0.9346], ["O", 0.3096, 0.2984, 0.6996], ["Hf", 0.3105, 0.2559, 0.7997], ["O", 0.2433, 0.8769, 0.9576], ["O", 0.4425, 0.4798, 0.9606], ["O", 0.6383, 0.292, 0.6648], ["O", 0.1782, 0.829, 0.6622], ["Hf", 0.8234, 0.5142, 0.9347], ["O", 0.1962, 0.7729, 0.773], ["O", 0.3688, 0.234, 0.847], ["Hf", 0.5242, 0.8126, 0.7], ["O", 0.5576, 0.0165, 0.9631], ["Hf", 0.9207, 0.2504, 0.7714], ["O", 0.0584, 0.2763, 0.8877], ["O", 0.681, 0.4255, 0.8236], ["O", 0.0431, 0.9018, 0.9078], ["O", 0.0386, 0.9997, 0.9587], ["Hf", 0.9823, 0.0538, 0.8124], ["B", 0.6817, 0.0735, 0.945], ["O", 0.4917, 0.1468, 0.7124], ["O", 0.0783, 0.593, 0.7155], ["O", 0.4021, 0.7986, 0.8229], ["Hf", 0.7849, 0.481, 0.7506], ["O", 0.3626, 0.9788, 0.9048], ["Hf", 0.0113, 0.3998, 0.6964], ["O", 0.8683, 0.7808, 0.804], ["O", 0.641, 0.0198, 0.9175], ["O", 0.7565, 0.2914, 0.7747], ["O", 0.3467, 0.1293, 0.664], ["O", 0.1523, 0.3661, 0.9568], ["Hf", 0.3372, 0.4818, 0.6817], ["O", 0.8326, 0.3633, 0.9096], ["O", 0.6489, 0.0033, 0.722], ["O", 0.5016, 0.6044, 0.7097], ["Hf", 0.6111, 0.2186, 0.809], ["O", 0.1378, 0.0211, 0.7974], ["O", 0.2145, 0.4656, 0.7177], ["Hf", 0.0116, 0.6974, 0.6893], ["O", 0.8241, 0.6367, 0.6657], ["O", 0.7093, 0.7998, 0.7338], ["B", 0.0553, 0.9446, 0.7114], ["O", 0.6467, 0.3691, 0.959], ["O", 0.263, 0.4749, 0.8534], ["Hf", 0.2135, 0.0115, 0.9329], ["O", 0.3597, 0.3503, 0.7561], ["O", 0.5717, 0.3172, 0.8956], ["O", 0.8421, 0.0345, 0.7775], ["O", 0.943, 0.583, 0.7901], ["O", 0.6712, 0.805, 0.6702], ["O", 0.6453, 0.2204, 0.8545], ["Hf", 0.3707, 0.6081, 0.82], ["O", 0.7172, 0.8503, 0.9603], ["O", 0.0413, 0.4659, 0.7666], ["O", 0.9476, 0.863, 0.6924]]}, "structure_after_r2scan": {"lattice_angstrom": [[9.567, 5.524, 0.0], [-9.567, 5.524, 0.0], [0.0, 0.0, 44.895]], "sites_fractional": [["Ga", 0.996, 0.4986, 0.624], ["Ga", 0.1681, 0.8291, 0.6223], ["Ga", 0.9969, 0.9943, 0.6203], ["Ga", 0.1558, 0.3321, 0.624], ["Ga", 0.3351, 0.6661, 0.6249], ["Ga", 0.3335, 0.1583, 0.6248], ["Ga", 0.4984, 0.4912, 0.6216], ["Ga", 0.6624, 0.8232, 0.6293], ["Ga", 0.5014, 0.9948, 0.6264], ["Ga", 0.6627, 0.3259, 0.6252], ["Ga", 0.8254, 0.6558, 0.6254], ["Ga", 0.8323, 0.1702, 0.6278], ["N", 0.1673, 0.6616, 0.6099], ["N", 0.3357, 0.9943, 0.6097], ["N", 0.1645, 0.1645, 0.6122], ["N", 0.3295, 0.4948, 0.6104], ["N", 0.5037, 0.831, 0.6113], ["N", 0.4969, 0.3239, 0.6091], ["N", 0.6646, 0.6637, 0.6107], ["N", 0.8296, 0.9972, 0.6139], ["N", 0.665, 0.1602, 0.6111], ["N", 0.827, 0.4934, 0.6099], ["N", 0.9958, 0.8271, 0.6109], ["N", 0.9922, 0.3302, 0.6096], ["Ga", 0.1672, 0.6653, 0.5669], ["Ga", 0.3351, 0.9997, 0.5669], ["Ga", 0.168, 0.1679, 0.5671], ["Ga", 0.3328, 0.4999, 0.5671], ["Ga", 0.5009, 0.8336, 0.5679], ["Ga", 0.5004, 0.3319, 0.5666], ["Ga", 0.667, 0.6675, 0.5674], ["Ga", 0.8305, 0.9999, 0.5681], ["Ga", 0.6663, 0.1658, 0.5678], ["Ga", 0.832, 0.4986, 0.5671], ["Ga", 0.9991, 0.8312, 0.5667], ["Ga", 0.9981, 0.3329, 0.5669], ["N", 0.0, 0.5, 0.5529], ["N", 0.1667, 0.8333, 0.5529], ["N", 0.0, 0.0, 0.5529], ["N", 0.1667, 0.3333, 0.5529], ["N", 0.3333, 0.6667, 0.5529], ["N", 0.3333, 0.1667, 0.5529], ["N", 0.5, 0.5, 0.5529], ["N", 0.6667, 0.8333, 0.5529], ["N", 0.5, 0.0, 0.5529], ["N", 0.6667, 0.3333, 0.5529], ["N", 0.8333, 0.6667, 0.5529], ["N", 0.8333, 0.1667, 0.5529], ["Ga", 0.0, 0.5, 0.5093], ["Ga", 0.1667, 0.8333, 0.5093], ["Ga", 0.0, 0.0, 0.5093], ["Ga", 0.1667, 0.3333, 0.5093], ["Ga", 0.3333, 0.6667, 0.5093], ["Ga", 0.3333, 0.1667, 0.5093], ["Ga", 0.5, 0.5, 0.5093], ["Ga", 0.6667, 0.8333, 0.5093], ["Ga", 0.5, 0.0, 0.5093], ["Ga", 0.6667, 0.3333, 0.5093], ["Ga", 0.8333, 0.6667, 0.5093], ["Ga", 0.8333, 0.1667, 0.5093], ["N", 0.1667, 0.6667, 0.495], ["N", 0.3333, 1.0, 0.495], ["N", 0.1667, 0.1667, 0.495], ["N", 0.3333, 0.5, 0.495], ["N", 0.5, 0.8333, 0.495], ["N", 0.5, 0.3333, 0.495], ["N", 0.6667, 0.6667, 0.495], ["N", 0.8333, 1.0, 0.495], ["N", 0.6667, 0.1667, 0.495], ["N", 0.8333, 0.5, 0.495], ["N", 0.0, 0.8333, 0.495], ["N", 1.0, 0.3333, 0.495], ["Ga", 0.1667, 0.6667, 0.4514], ["Ga", 0.3333, 1.0, 0.4514], ["Ga", 0.1667, 0.1667, 0.4514], ["Ga", 0.3333, 0.5, 0.4514], ["Ga", 0.5, 0.8333, 0.4514], ["Ga", 0.5, 0.3333, 0.4514], ["Ga", 0.6667, 0.6667, 0.4514], ["Ga", 0.8333, 1.0, 0.4514], ["Ga", 0.6667, 0.1667, 0.4514], ["Ga", 0.8333, 0.5, 0.4514], ["Ga", 0.0, 0.8333, 0.4514], ["Ga", 1.0, 0.3333, 0.4514], ["N", 0.0, 0.5, 0.4372], ["N", 0.1667, 0.8333, 0.4372], ["N", 0.0, 0.0, 0.4372], ["N", 0.1667, 0.3333, 0.4372], ["N", 0.3333, 0.6667, 0.4372], ["N", 0.3333, 0.1667, 0.4372], ["N", 0.5, 0.5, 0.4372], ["N", 0.6667, 0.8333, 0.4372], ["N", 0.5, 0.0, 0.4372], ["N", 0.6667, 0.3333, 0.4372], ["N", 0.8333, 0.6667, 0.4372], ["N", 0.8333, 0.1667, 0.4372], ["Ga", 0.0, 0.5, 0.3936], ["Ga", 0.1667, 0.8333, 0.3936], ["Ga", 0.0, 0.0, 0.3936], ["Ga", 0.1667, 0.3333, 0.3936], ["Ga", 0.3333, 0.6667, 0.3936], ["Ga", 0.3333, 0.1667, 0.3936], ["Ga", 0.5, 0.5, 0.3936], ["Ga", 0.6667, 0.8333, 0.3936], ["Ga", 0.5, 0.0, 0.3936], ["Ga", 0.6667, 0.3333, 0.3936], ["Ga", 0.8333, 0.6667, 0.3936], ["Ga", 0.8333, 0.1667, 0.3936], ["N", 0.1667, 0.6667, 0.3793], ["N", 0.3333, 1.0, 0.3793], ["N", 0.1667, 0.1667, 0.3793], ["N", 0.3333, 0.5, 0.3793], ["N", 0.5, 0.8333, 0.3793], ["N", 0.5, 0.3333, 0.3793], ["N", 0.6667, 0.6667, 0.3793], ["N", 0.8333, 1.0, 0.3793], ["N", 0.6667, 0.1667, 0.3793], ["N", 0.8333, 0.5, 0.3793], ["N", 0.0, 0.8333, 0.3793], ["N", 1.0, 0.3333, 0.3793], ["H", 0.3333, 1.0, 0.3566], ["H", 0.1667, 0.1667, 0.3566], ["H", 0.3333, 0.5, 0.3566], ["H", 0.5, 0.8333, 0.3566], ["H", 0.6667, 0.6667, 0.3566], ["H", 0.6667, 0.1667, 0.3566], ["H", 0.8333, 0.5, 0.3566], ["H", 0.0, 0.8333, 0.3566], ["H", 1.0, 0.3333, 0.3566], ["Ga", 0.997, 0.5002, 0.9993], ["Ga", 0.1755, 0.8385, 0.9979], ["Ga", 0.0075, 0.0061, 0.9998], ["Ga", 0.1659, 0.3392, 0.998], ["Ga", 0.3369, 0.6756, 0.0016], ["Ga", 0.3372, 0.1718, 0.0005], ["Ga", 0.494, 0.5014, 0.0002], ["Ga", 0.6723, 0.8372, 0.0001], ["Ga", 0.5066, 0.0066, 0.0032], ["Ga", 0.6633, 0.3398, 0.9998], ["Ga", 0.8382, 0.6719, 0.0022], ["Ga", 0.8326, 0.1697, 0.9992], ["N", 0.1652, 0.6686, 0.0133], ["N", 0.338, 0.0049, 0.0147], ["N", 0.1706, 0.175, 0.0134], ["N", 0.3296, 0.5049, 0.0147], ["N", 0.5065, 0.8386, 0.0153], ["N", 0.4988, 0.3382, 0.0152], ["N", 0.666, 0.6665, 0.014], ["N", 0.8396, 0.0068, 0.0139], ["N", 0.6715, 0.177, 0.0145], ["N", 0.8328, 0.5025, 0.0147], ["N", 0.0086, 0.8396, 0.0143], ["N", 0.9984, 0.3343, 0.0136], ["Ga", 0.1658, 0.667, 0.0572], ["Ga", 0.3332, 0.0004, 0.0579], ["Ga", 0.1672, 0.1684, 0.0572], ["Ga", 0.3323, 0.5, 0.0577], ["Ga", 0.5011, 0.8335, 0.0584], ["Ga", 0.5, 0.334, 0.058], ["Ga", 0.6661, 0.6661, 0.0576], ["Ga", 0.8346, 0.0013, 0.0574], ["Ga", 0.6683, 0.169, 0.0579], ["Ga", 0.8332, 0.4998, 0.0578], ["Ga", 0.0021, 0.8347, 0.0576], ["Ga", 1.0, 0.3333, 0.0571], ["N", 0.0, 0.5, 0.0721], ["N", 0.1667, 0.8333, 0.0721], ["N", 0.0, 0.0, 0.0721], ["N", 0.1667, 0.3333, 0.0721], ["N", 0.3333, 0.6667, 0.0721], ["N", 0.3333, 0.1667, 0.0721], ["N", 0.5, 0.5, 0.0721], ["N", 0.6667, 0.8333, 0.0721], ["N", 0.5, 0.0, 0.0721], ["N", 0.6667, 0.3333, 0.0721], ["N", 0.8333, 0.6667, 0.0721], ["N", 0.8333, 0.1667, 0.0721], ["Ga", 0.0, 0.5, 0.1157], ["Ga", 0.1667, 0.8333, 0.1157], ["Ga", 0.0, 0.0, 0.1157], ["Ga", 0.1667, 0.3333, 0.1157], ["Ga", 0.3333, 0.6667, 0.1157], ["Ga", 0.3333, 0.1667, 0.1157], ["Ga", 0.5, 0.5, 0.1157], ["Ga", 0.6667, 0.8333, 0.1157], ["Ga", 0.5, 0.0, 0.1157], ["Ga", 0.6667, 0.3333, 0.1157], ["Ga", 0.8333, 0.6667, 0.1157], ["Ga", 0.8333, 0.1667, 0.1157], ["N", 0.1667, 0.6667, 0.13], ["N", 0.3333, 1.0, 0.13], ["N", 0.1667, 0.1667, 0.13], ["N", 0.3333, 0.5, 0.13], ["N", 0.5, 0.8333, 0.13], ["N", 0.5, 0.3333, 0.13], ["N", 0.6667, 0.6667, 0.13], ["N", 0.8333, 1.0, 0.13], ["N", 0.6667, 0.1667, 0.13], ["N", 0.8333, 0.5, 0.13], ["N", 0.0, 0.8333, 0.13], ["N", 1.0, 0.3333, 0.13], ["Ga", 0.1667, 0.6667, 0.1735], ["Ga", 0.3333, 1.0, 0.1735], ["Ga", 0.1667, 0.1667, 0.1735], ["Ga", 0.3333, 0.5, 0.1735], ["Ga", 0.5, 0.8333, 0.1735], ["Ga", 0.5, 0.3333, 0.1735], ["Ga", 0.6667, 0.6667, 0.1735], ["Ga", 0.8333, 1.0, 0.1735], ["Ga", 0.6667, 0.1667, 0.1735], ["Ga", 0.8333, 0.5, 0.1735], ["Ga", 0.0, 0.8333, 0.1735], ["Ga", 1.0, 0.3333, 0.1735], ["N", 0.0, 0.5, 0.1878], ["N", 0.1667, 0.8333, 0.1878], ["N", 0.0, 0.0, 0.1878], ["N", 0.1667, 0.3333, 0.1878], ["N", 0.3333, 0.6667, 0.1878], ["N", 0.3333, 0.1667, 0.1878], ["N", 0.5, 0.5, 0.1878], ["N", 0.6667, 0.8333, 0.1878], ["N", 0.5, 0.0, 0.1878], ["N", 0.6667, 0.3333, 0.1878], ["N", 0.8333, 0.6667, 0.1878], ["N", 0.8333, 0.1667, 0.1878], ["Ga", 0.0, 0.5, 0.2314], ["Ga", 0.1667, 0.8333, 0.2314], ["Ga", 0.0, 0.0, 0.2314], ["Ga", 0.1667, 0.3333, 0.2314], ["Ga", 0.3333, 0.6667, 0.2314], ["Ga", 0.3333, 0.1667, 0.2314], ["Ga", 0.5, 0.5, 0.2314], ["Ga", 0.6667, 0.8333, 0.2314], ["Ga", 0.5, 0.0, 0.2314], ["Ga", 0.6667, 0.3333, 0.2314], ["Ga", 0.8333, 0.6667, 0.2314], ["Ga", 0.8333, 0.1667, 0.2314], ["N", 0.1667, 0.6667, 0.2457], ["N", 0.3333, 1.0, 0.2457], ["N", 0.1667, 0.1667, 0.2457], ["N", 0.3333, 0.5, 0.2457], ["N", 0.5, 0.8333, 0.2457], ["N", 0.5, 0.3333, 0.2457], ["N", 0.6667, 0.6667, 0.2457], ["N", 0.8333, 1.0, 0.2457], ["N", 0.6667, 0.1667, 0.2457], ["N", 0.8333, 0.5, 0.2457], ["N", 0.0, 0.8333, 0.2457], ["N", 1.0, 0.3333, 0.2457], ["H", 0.3333, 1.0, 0.2684], ["H", 0.1667, 0.1667, 0.2684], ["H", 0.3333, 0.5, 0.2684], ["H", 0.5, 0.8333, 0.2684], ["H", 0.6667, 0.6667, 0.2684], ["H", 0.6667, 0.1667, 0.2684], ["H", 0.8333, 0.5, 0.2684], ["H", 0.0, 0.8333, 0.2684], ["H", 1.0, 0.3333, 0.2684], ["O", 0.3694, 0.6661, 0.6651], ["Hf", 0.7215, 0.6841, 0.7022], ["O", 0.359, 0.7032, 0.9606], ["O", 0.892, 0.615, 0.898], ["O", 0.1085, 0.5325, 0.8156], ["O", 0.3865, 0.4452, 0.9026], ["O", 0.9138, 0.4308, 0.8561], ["O", 0.5094, 0.9807, 0.6686], ["O", 0.3031, 0.556, 0.7765], ["O", 0.9648, 0.2407, 0.7278], ["O", 0.7364, 0.6135, 0.8594], ["O", 0.8678, 0.6852, 0.9611], ["O", 0.4511, 0.7476, 0.745], ["Hf", 0.4345, 0.8703, 0.9289], ["O", 0.4601, 0.717, 0.9089], ["Hf", 0.4741, 0.3472, 0.9318], ["O", 0.6509, 0.531, 0.7714], ["O", 0.3284, 0.8055, 0.7102], ["Hf", 0.2306, 0.6548, 0.747], ["O", 0.8712, 0.6534, 0.7263], ["O", 0.7673, 0.8117, 0.8983], ["Hf", 0.9862, 0.3459, 0.9257], ["O", 0.1505, 0.5221, 0.9141], ["O", 0.4193, 0.0158, 0.8326], ["Hf", 0.3226, 0.9669, 0.6923], ["Hf", 0.9304, 0.7907, 0.8703], ["Hf", 0.6732, 0.1645, 0.6963], ["O", 0.1317, 0.2208, 0.8339], ["O", 0.0682, 0.0548, 0.7264], ["O", 0.4329, 0.4594, 0.8068], ["O", 0.558, 0.9932, 0.7957], ["Hf", 0.8574, 0.8359, 0.9378], ["Hf", 0.1579, 0.254, 0.7347], ["O", 0.4363, 0.1983, 0.7892], ["B", 0.0268, 0.5301, 0.7922], ["O", 0.8356, 0.2063, 0.6683], ["O", 0.2892, 0.1748, 0.9037], ["Hf", 0.0533, 0.8024, 0.8008], ["O", 0.5384, 0.6494, 0.8467], ["Hf", 0.486, 0.3088, 0.6915], ["O", 0.8086, 0.1585, 0.9564], ["Hf", 0.5855, 0.6457, 0.8893], ["O", 0.6259, 0.4647, 0.7168], ["Hf", 0.4346, 0.1291, 0.8715], ["O", 0.072, 0.7909, 0.843], ["O", 0.1408, 0.893, 0.7154], ["Hf", 0.0372, 0.3655, 0.8455], ["Hf", 0.7448, 0.4226, 0.868], ["O", 0.0978, 0.2293, 0.7779], ["Hf", 0.4761, 0.5539, 0.7586], ["O", 0.9085, 0.2195, 0.8167], ["Hf", 0.2372, 0.2868, 0.8736], ["O", 0.9254, 0.9526, 0.8508], ["O", 0.5778, 0.7167, 0.7908], ["Hf", 0.6628, 0.6019, 0.8159], ["O", 0.9885, 0.5226, 0.6639], ["O", 0.8032, 0.3486, 0.7161], ["O", 0.3436, 0.1736, 0.9593], ["O", 0.9562, 0.4733, 0.9593], ["B", 0.4534, 0.928, 0.8177], ["O", 0.1326, 0.3661, 0.6636], ["O", 0.6451, 0.5461, 0.9207], ["O", 0.4839, 0.4565, 0.6616], ["Hf", 0.6357, 0.8901, 0.7656], ["Hf", 0.3129, 0.5357, 0.9344], ["O", 0.2998, 0.2948, 0.7002], ["Hf", 0.2957, 0.2481, 0.8], ["O", 0.2343, 0.87, 0.958], ["O", 0.4354, 0.4731, 0.9608], ["O", 0.6289, 0.2889, 0.6651], ["O", 0.1701, 0.8265, 0.6626], ["Hf", 0.8157, 0.5079, 0.9349], ["O", 0.1844, 0.7613, 0.7741], ["O", 0.3557, 0.2279, 0.8472], ["Hf", 0.5144, 0.809, 0.7006], ["O", 0.5517, 0.0124, 0.963], ["Hf", 0.907, 0.2429, 0.7716], ["O", 0.0478, 0.2698, 0.8883], ["O", 0.6677, 0.416, 0.8239], ["O", 0.0352, 0.8951, 0.9078], ["O", 0.0332, 0.9949, 0.9588], ["Hf", 0.9681, 0.0471, 0.8131], ["B", 0.6766, 0.0677, 0.9452], ["O", 0.4831, 0.1432, 0.7126], ["O", 0.0653, 0.5877, 0.7162], ["O", 0.3945, 0.7923, 0.8244], ["Hf", 0.7782, 0.4777, 0.751], ["O", 0.3562, 0.9727, 0.9051], ["Hf", 0.0013, 0.3961, 0.6968], ["O", 0.8564, 0.7711, 0.8046], ["O", 0.6375, 0.0121, 0.9178], ["O", 0.7433, 0.2854, 0.7747], ["O", 0.3368, 0.1255, 0.6644], ["O", 0.1456, 0.3605, 0.9572], ["Hf", 0.3278, 0.4781, 0.6825], ["O", 0.8222, 0.3552, 0.9105], ["O", 0.6385, 0.9992, 0.7225], ["O", 0.4906, 0.6002, 0.7102], ["Hf", 0.596, 0.2109, 0.8086], ["O", 0.1244, 0.0151, 0.7984], ["O", 0.2033, 0.4617, 0.718], ["Hf", 0.0026, 0.6939, 0.6897], ["O", 0.8162, 0.6341, 0.6658], ["O", 0.6978, 0.7947, 0.7339], ["B", 0.0451, 0.9409, 0.7119], ["O", 0.6383, 0.3628, 0.9595], ["O", 0.2533, 0.4678, 0.8536], ["Hf", 0.206, 0.0039, 0.9326], ["O", 0.3465, 0.3427, 0.7564], ["O", 0.5602, 0.3061, 0.8958], ["O", 0.8278, 0.0271, 0.7782], ["O", 0.9308, 0.5765, 0.7899], ["O", 0.6609, 0.8007, 0.6704], ["O", 0.6306, 0.2103, 0.8542], ["Hf", 0.362, 0.6018, 0.8204], ["O", 0.7142, 0.8469, 0.9607], ["O", 0.0294, 0.4585, 0.7668], ["O", 0.9392, 0.8613, 0.6924]]}, "definitions": "The barrier for holes is the channel's valence edge less the insulator's, and that for electrons is the insulator's conduction edge less the channel's. By our own rule, the glass's valence edge passes over one filled level for every 20 anions, which in oxides usually puts it 0.2 to 0.7 eV under the highest, and with nitrogen can put it further. Its conduction edge passes over up to as many empty levels that are spread over fewer than ten atoms.", "run_times": ["r²SCAN and HSE06 on the channel's crystal (4 atoms): 11 s on 16 vCPUs (Intel Xeon).", "melt, quench and vibrations of the glass with PET-MAD, 6 runs (103 atoms): 1,745 to 2,161 s each on 4 vCPUs (AMD EPYC).", "r²SCAN relaxation of the glass in the DFT code, 6 runs (103 atoms): 133 to 695 s each on 16 vCPUs (AMD EPYC, Intel Xeon).", "levels of the glass in the DFT code, once with HSE06 and twice with dielectric-dependent PBE0, 6 runs (103 atoms): 471 to 980 s each on 16 vCPUs (AMD EPYC).", "melt and quench of the insulator on the channel with PET-MAD, 10 runs (286 atoms): 1,378 to 2,727 s each on 16 vCPUs (AMD EPYC, Intel Xeon).", "r²SCAN relaxation of the stack in the DFT code, 10 runs (376 atoms): 336 to 963 s each on 16 vCPUs (AMD EPYC, Intel Xeon)."]}